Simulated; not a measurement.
{"material": "amorphous SiO₂/largely crystalline HfO₂ with an oxide layer of 75% Ac and 25% Eu", "family": "dipole layers between amorphous silica and largely crystalline hafnia", "design": {"dopant": "Eu", "codopant": "Ac", "share": 75}, "added_cations_1e14_per_cm2": {"Ac": 5.44, "Eu": 1.81}, "method": "Learned potentials made this structure. NEP89 quenched the two films, and PET-MAD relaxed them, and then, with every mass set to 25 u, melted the middle of the stack at 5000 K, held it at 3200 K for 4.5 ps, cooled it to 1400 K in 9 ps and then to 100 K, and relaxed it. r²SCAN in VASP at 420 eV (PAW, Γ point, dipole correction) then relaxed it for up to 12 steps, towards 0.12 eV/Å. Atoms tagged 0 stayed where the potentials put them, and those tagged 2 moved as one body. A threshold shift is the vacuum step of a blank, which is the same stack with a layer of HfO₂, less this stack's. The learned potential is poor for open 4f shells, so it melted Y in place of Eu, and only the DFT relaxation tells the two apart. There Eu is trivalent, with its 4f electrons held in the core, so their levels are left out of the gap. Our DFT code has no PAW file of Eu, Gd or Yb with 4f in the core, so VASP calculated these cells. The undoped ones are our DFT code's.", "check_against_measurements": "This method missed its check: for six elements, differences between mean shifts were 0.32 V off, where 0.25 was allowed and predicting no change gives 0.44. That supports a large change's direction, and not its size. The other quantities are unchecked. No measured shift was compared for Ac. No measured shift was compared for Eu.", "limits": "There is no silicon channel, gate metal or fixed charge, and the layer was put at the interface by hand. The potentials have no explicit long-range electrostatics. PET-MAD's energies favour large dipoles more than r²SCAN's do, so it probably exaggerates differences between layers. The slab's free faces can set its gap. The melt's height is fixed by an assumed volume for each oxide, which the added thickness mostly repeats.", "note": "This is one small glass. Its step scatters from glass to glass by 0.6 to 1.2 V, depending on the layer, so only the mean of many is a prediction. A state's shares are of its weight inside VASP's PAW spheres, and another division would give other shares.", "zero_of_the_shifts": "The blank only adds HfO₂ to HfO₂, which should shift nothing, yet its vacuum step lies 0.26 ± 0.05 V from that of the stack with no layer, for an unknown cause. So the zero of these shifts is unsure by about that much, and those from the blank were mostly more negative than the measured ones.", "threshold_shift_of_all_cells_V": {"mean": -0.591, "standard_error": 0.068, "cells": 127, "mean_from_the_stack_with_no_layer": -0.326}, "r2SCAN": {"vacuum_step_hafnia_less_silica_eV": -0.396, "slab_gap_eV": 4.042, "highest_filled_state_shares": {"O": 0.9, "Si": 0.0, "Hf": 0.07, "Eu": 0.0, "Ac": 0.02}, "lowest_empty_state_shares": {"O": 0.14, "Si": 0.0, "Hf": 0.86, "Eu": 0.0, "Ac": 0.0}, "threshold_shift_V": -1.5, "largest_force_left_eV_per_angstrom": 0.078, "dopants": {"Ac": {"effective_coordination_number": 5.43, "oxygen_bond_angstrom": 2.524, "share_of_its_oxygens_on_Si": 0.81, "share_of_its_oxygens_on_Hf": 0.44}, "Eu": {"effective_coordination_number": 5.65, "oxygen_bond_angstrom": 2.379, "share_of_its_oxygens_on_Si": 0.33, "share_of_its_oxygens_on_Hf": 0.83}}, "Si_O_Si_bridges": 34, "oxygens_on_one_Si": 28, "O_O_bonds": 0}, "structure_from_the_learned_potentials": {"cell_angstrom": [10.5, 10.5, 30.0], "elements": "O O O O Si Si O Si Si Si Si O O Si O O O O Si O O O Si O O O Si Si O Si Si Si Si O O O O Si O O O Si O Si O O O O Si O O O O O O Si Si O Si O O O O O Si O O O O Si O O Hf O O O O O O O O O O O O O O Hf O Hf O Hf O O Hf O O O O O Hf Hf O Hf O O O O O Hf O Hf Hf Hf O Hf O Hf O Hf O O O O O O Hf Hf Hf O Hf O O O Hf Hf Hf O O O O Hf Hf O O O Eu Ac Eu Ac O Ac O O O Ac O Ac Ac O O O O O", "tags": "11100110101111110100100100100100010101110111101110000011010011101010010111211112112221122211221212112121222222211222121212121112221211212112111211111111111111111111", "positions_angstrom": [[9.717, 7.233, 16.569], [3.66, 10.0, 13.424], [2.964, 6.35, 13.29], [1.158, 9.436, 7.4], [10.282, 9.322, 8.206], [0.379, 8.36, 12.717], [5.557, 9.991, 10.045], [3.871, 9.848, 6.714], [2.307, 2.503, 14.45], [7.702, 5.45, 6.665], [4.118, 0.116, 9.575], [3.78, 6.828, 10.781], [1.636, 5.208, 11.258], [3.604, 5.243, 14.338], [6.504, 9.079, 12.26], [4.846, 4.614, 13.557], [6.388, 6.367, 6.466], [3.831, 5.98, 15.765], [8.786, 3.986, 9.058], [4.925, 8.612, 6.544], [10.204, 4.779, 9.337], [4.45, 1.598, 9.035], [5.206, 7.167, 7.227], [3.072, 2.028, 13.056], [5.641, 7.363, 8.792], [8.546, 9.056, 5.626], [6.404, 2.262, 15.837], [4.771, 2.083, 7.522], [7.656, 3.997, 5.931], [1.19, 4.366, 9.915], [1.164, 9.407, 5.788], [3.706, 4.853, 8.122], [9.131, 0.048, 6.029], [4.834, 4.91, 9.319], [3.899, 6.18, 7.187], [8.202, 3.468, 10.447], [9.299, 10.493, 7.659], [10.275, 6.387, 17.844], [7.874, 0.39, 11.065], [9.394, 7.672, 12.464], [9.624, 7.906, 7.745], [3.77, 0.71, 12.422], [5.1, 3.072, 16.379], [7.685, 4.779, 15.07], [0.377, 9.965, 12.71], [0.422, 7.996, 5.38], [3.191, 0.311, 10.906], [6.408, 6.2, 10.988], [5.138, 6.36, 10.031], [3.931, 3.467, 7.29], [6.352, 2.299, 7.39], [4.395, 0.877, 6.479], [0.125, 0.099, 5.322], [2.744, 9.601, 5.529], [0.774, 2.025, 14.401], [1.825, 9.536, 19.07], [9.46, 7.758, 6.11], [1.616, 8.958, 17.556], [7.792, 2.586, 6.736], [8.871, 6.288, 5.89], [6.137, 0.809, 15.241], [9.282, 4.871, 15.352], [1.34, 6.097, 17.588], [8.246, 1.367, 5.747], [6.371, 10.461, 11.425], [8.867, 2.793, 7.948], [1.124, 2.797, 10.218], [2.251, 5.004, 8.821], [7.91, 5.144, 8.271], [2.492, 6.496, 11.757], [3.472, 9.816, 8.302], [10.22, 9.447, 9.798], [2.003, 3.928, 20.08], [4.28, 4.071, 18.911], [1.585, 9.425, 24.675], [7.965, 8.497, 15.244], [4.21, 7.222, 18.465], [10.047, 0.286, 16.582], [5.741, 6.321, 20.468], [6.828, 5.926, 24.678], [3.275, 9.475, 21.141], [0.509, 7.863, 14.28], [1.9, 7.674, 22.858], [9.643, 9.429, 24.625], [9.639, 5.934, 24.632], [6.849, 5.514, 16.195], [5.235, 1.276, 18.53], [5.68, 0.677, 24.246], [4.43, 4.184, 22.665], [8.272, 5.93, 23.156], [5.612, 9.165, 20.382], [3.978, 7.587, 20.493], [4.43, 0.677, 22.66], [7.156, 4.179, 22.862], [9.111, 7.047, 14.648], [7.154, 0.678, 22.862], [3.208, 5.704, 20.984], [4.386, 5.937, 24.623], [1.891, 8.027, 19.881], [2.848, 1.724, 15.83], [5.684, 4.178, 24.249], [4.525, 0.466, 20.433], [7.154, 7.678, 22.864], [5.182, 4.081, 20.7], [1.903, 0.677, 22.858], [9.682, 0.678, 22.672], [9.642, 2.428, 24.627], [6.829, 9.428, 24.678], [1.9, 4.18, 22.852], [3.018, 9.426, 23.142], [4.387, 9.429, 24.615], [9.649, 0.954, 20.425], [2.898, 7.281, 17.019], [0.437, 0.676, 24.253], [9.681, 4.18, 22.673], [5.68, 7.678, 24.25], [7.206, 7.698, 18.416], [0.438, 4.177, 24.253], [8.559, 6.18, 20.972], [0.435, 7.675, 24.256], [0.513, 10.217, 19.721], [1.584, 5.923, 24.676], [8.633, 9.164, 21.061], [1.585, 2.43, 24.669], [9.555, 5.014, 18.322], [3.28, 2.629, 20.962], [7.151, 2.07, 19.077], [3.02, 5.928, 23.144], [8.27, 9.428, 23.154], [4.387, 2.429, 24.614], [9.289, 4.198, 20.285], [6.828, 2.428, 24.673], [3.546, 8.73, 15.836], [7.004, 4.156, 19.503], [8.272, 2.428, 23.152], [0.044, 7.365, 20.771], [3.019, 2.43, 23.14], [8.324, 2.446, 21.09], [3.01, 0.191, 18.953], [9.682, 7.675, 22.672], [0.439, 2.825, 20.641], [3.747, 2.346, 17.646], [7.21, 7.872, 20.351], [4.429, 7.676, 22.662], [2.463, 4.095, 14.613], [7.516, 2.322, 17.026], [8.796, 9.205, 17.406], [10.157, 2.777, 16.751], [6.005, 5.775, 18.094], [5.567, 9.102, 14.678], [9.884, 7.601, 18.936], [6.52, 3.959, 12.189], [7.164, 3.252, 14.658], [8.148, 0.297, 19.148], [1.918, 3.099, 18.236], [10.228, 1.101, 11.101], [1.498, 7.775, 11.711], [8.043, 8.021, 10.608], [1.476, 10.074, 15.3], [5.397, 1.11, 12.114], [5.798, 2.158, 20.747], [7.658, 5.698, 13.685], [9.265, 2.515, 18.93], [0.545, 5.473, 20.526]]}, "structure_after_r2SCAN": {"cell_angstrom": [10.5, 10.5, 30.0], "elements": "O O O O Si Si O Si Si Si Si O O Si O O O O Si O O O Si O O O Si Si O Si Si Si Si O O O O Si O O O Si O Si O O O O Si O O O O O O Si Si O Si O O O O O Si O O O O Si O O Hf O O O O O O O O O O O O O O Hf O Hf O Hf O O Hf O O O O O Hf Hf O Hf O O O O O Hf O Hf Hf Hf O Hf O Hf O Hf O O O O O O Hf Hf Hf O Hf O O O Hf Hf Hf O O O O Hf Hf O O O Eu Ac Eu Ac O Ac O O O Ac O Ac Ac O O O O O", "tags": "11100110101111110100100100100100010101110111101110000011010011101010010111211112112221122211221212112121222222211222121212121112221211212112111211111111111111111111", "positions_angstrom": [[9.603, 6.653, 16.275], [3.646, 9.825, 13.32], [3.002, 6.191, 13.276], [1.158, 9.436, 7.4], [10.282, 9.322, 8.206], [0.289, 8.036, 12.6], [5.651, 9.989, 9.896], [3.871, 9.848, 6.714], [2.233, 2.286, 14.165], [7.702, 5.45, 6.665], [4.176, 0.085, 9.539], [3.806, 6.752, 10.791], [1.718, 5.016, 11.259], [3.585, 4.954, 14.215], [6.56, 8.93, 12.045], [4.806, 4.374, 13.394], [6.388, 6.367, 6.466], [3.927, 5.525, 15.703], [8.786, 3.986, 9.058], [4.925, 8.612, 6.544], [10.206, 4.784, 9.345], [4.45, 1.598, 9.035], [5.206, 7.167, 7.227], [3.213, 1.91, 12.904], [5.641, 7.363, 8.792], [8.546, 9.056, 5.626], [6.36, 1.814, 15.537], [4.771, 2.083, 7.522], [7.656, 3.997, 5.931], [1.194, 4.286, 9.878], [1.164, 9.407, 5.788], [3.706, 4.853, 8.122], [9.131, 0.048, 6.029], [4.856, 4.887, 9.293], [3.899, 6.18, 7.187], [8.23, 3.418, 10.423], [9.299, 10.493, 7.659], [10.237, 5.85, 17.52], [7.934, 0.412, 11.033], [9.357, 7.309, 12.256], [9.624, 7.906, 7.745], [3.852, 0.544, 12.344], [5.074, 2.658, 16.116], [7.758, 4.232, 14.709], [0.288, 9.632, 12.694], [0.422, 7.996, 5.38], [3.238, 0.177, 10.852], [6.441, 6.124, 10.946], [5.165, 6.332, 10.032], [3.931, 3.467, 7.29], [6.352, 2.299, 7.39], [4.395, 0.877, 6.479], [0.125, 0.099, 5.322], [2.744, 9.601, 5.529], [0.756, 1.742, 13.822], [1.798, 9.012, 18.823], [9.46, 7.758, 6.11], [1.531, 8.478, 17.302], [7.792, 2.586, 6.736], [8.871, 6.288, 5.89], [6.032, 0.351, 15.01], [9.343, 4.238, 15.018], [1.299, 5.607, 17.212], [8.246, 1.367, 5.747], [6.473, 10.36, 11.308], [8.867, 2.793, 7.948], [1.115, 2.712, 10.087], [2.251, 5.004, 8.821], [7.91, 5.144, 8.271], [2.52, 6.342, 11.738], [3.472, 9.816, 8.302], [10.22, 9.388, 9.794], [2.007, 3.398, 19.881], [4.286, 3.539, 18.64], [1.628, 8.847, 24.355], [7.925, 8.047, 14.968], [4.172, 6.761, 18.204], [10.069, -0.136, 16.291], [5.72, 5.74, 20.171], [6.871, 5.348, 24.357], [3.292, 8.918, 20.833], [0.425, 7.452, 14.129], [1.943, 7.096, 22.538], [9.686, 8.852, 24.305], [9.682, 5.356, 24.312], [6.998, 5.077, 15.818], [5.189, 0.77, 18.209], [5.723, 0.099, 23.926], [4.473, 3.606, 22.345], [8.315, 5.352, 22.835], [5.609, 8.59, 20.064], [3.984, 7.038, 20.195], [4.473, 0.099, 22.34], [7.198, 3.601, 22.542], [9.032, 6.578, 14.375], [7.198, 0.1, 22.541], [3.218, 5.144, 20.695], [4.429, 5.359, 24.303], [1.884, 7.477, 19.589], [2.616, 1.51, 15.595], [5.727, 3.6, 23.929], [4.545, -0.09, 20.105], [7.197, 7.101, 22.544], [5.24, 3.549, 20.387], [1.946, 0.099, 22.538], [9.725, 0.1, 22.351], [9.685, 1.85, 24.306], [6.872, 8.851, 24.357], [1.943, 3.603, 22.532], [3.061, 8.848, 22.821], [4.43, 8.851, 24.294], [9.68, 0.506, 20.093], [2.828, 6.86, 16.799], [0.48, 0.098, 23.932], [9.724, 3.603, 22.352], [5.722, 7.1, 23.93], [7.167, 7.103, 18.118], [0.481, 3.599, 23.933], [8.553, 5.592, 20.679], [0.478, 7.097, 23.936], [0.494, 9.652, 19.519], [1.627, 5.345, 24.356], [8.642, 8.486, 20.743], [1.628, 1.852, 24.349], [9.56, 4.469, 18.031], [3.279, 2.049, 20.68], [7.145, 1.538, 18.744], [3.063, 5.35, 22.824], [8.313, 8.85, 22.834], [4.43, 1.851, 24.294], [9.285, 3.667, 19.958], [6.872, 1.85, 24.353], [3.481, 8.24, 15.576], [7.009, 3.602, 19.196], [8.315, 1.85, 22.832], [0.016, 6.844, 20.449], [3.062, 1.852, 22.819], [8.334, 1.914, 20.798], [2.991, -0.349, 18.693], [9.725, 7.097, 22.351], [0.425, 2.277, 20.346], [3.728, 1.922, 17.388], [7.181, 7.255, 20.029], [4.472, 7.099, 22.342], [2.358, 3.877, 14.402], [7.475, 1.853, 16.728], [8.82, 8.737, 17.106], [10.213, 2.339, 16.456], [5.881, 5.211, 17.637], [5.539, 8.621, 14.38], [9.874, 7.049, 18.628], [6.34, 3.666, 11.874], [7.096, 2.759, 14.329], [8.144, -0.208, 18.882], [1.923, 2.63, 18.042], [10.317, 1.076, 11.336], [1.49, 7.574, 11.622], [8.112, 7.861, 10.368], [1.536, 9.69, 15.016], [5.451, 0.947, 12.032], [5.801, 1.598, 20.415], [7.749, 5.175, 13.351], [9.251, 1.993, 18.629], [0.538, 4.944, 20.217]]}, "run_times": ["melt and quench of 2 cells with the learned potential PET-MAD, 64 runs (164 atoms): 3,180 to 7,196 s each on 4 vCPUs (AMD EPYC).", "r²SCAN relaxation in VASP, 128 runs (164 atoms): 1,221 to 12,076 s each on 16 vCPUs (AMD EPYC, Intel Xeon).", "HSE06 single point in VASP, 4 runs (164 atoms): 1,514 to 2,201 s each on 16 vCPUs (AMD EPYC)."]}